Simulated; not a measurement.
{"formula": "Sr2MoO4", "space_group": "Immm", "property": "plasma frequency and Fermi velocity", "method": {"name": "r²SCAN+U (U = 2.7 eV on Mo)", "program": "The DFT code and BoltzTraP2 26.3.1", "known_error": "In our tests on 28 metals, its plasma frequencies missed the measured ones by 13% in the median and were mostly too high, most of all in the magnets Fe and FeSn, at 1.7 and 2.6 times the measured."}, "notes": ["BoltzTraP2 interpolated the bands from 774 irreducible k-points. The sums over the Fermi surface are at 300 K, without spin–orbit coupling. The plasma frequency is Drude's, unscreened. All electrons are taken to have one mean free path λ, which isn't calculated. Correlations that make electrons heavier are left out.", "These figures depend on the U, and this method can leave a real Mott insulator metallic.", "These are the figures of the magnetic order that is given, and can change much with that order.", "The remaining notes are on the crystal's structure and ground state.", "r²SCAN+U can choose the wrong magnetic order, or give one to a crystal that really has none.", "With a U, an order of the d orbitals can distort a crystal far more than it really does."], "caution": "Some of these results are doubtful; see the notes after them.", "values": {"plasma_frequency_eV": 2.37, "rms_fermi_velocity_1e5_m_per_s": 5.67, "resistivity_times_mean_free_path_1e-16_ohm_m2": 49.7, "lowest_plasma_frequency_eV": 0.16, "highest_plasma_frequency_eV": 4.09, "resistivity_times_mean_free_path_along_best_axis_1e-16_ohm_m2": 16.7, "resistivity_times_mean_free_path_along_worst_axis_1e-16_ohm_m2": null}, "structure": {"cell": {"a": 3.887, "b": 4.014, "c": 12.824}, "sites": [["Sr", "4i", 0, 0, 0.3517], ["Mo", "2a", 0, 0, 0], ["O", "2b", 0, 0.5, 0.5], ["O", "2d", 0.5, 0, 0.5], ["O", "4i", 0, 0, 0.1632]], "relaxed_in": "r²SCAN+U (U = 2.7 eV on Mo)", "starting_structure": "a calculated one from the Materials Project"}, "ground_state": {"method": "r²SCAN+U", "program": "dft", "energy_above_hull_meV_per_atom": 6, "magnetic_order": "antiferromagnetic", "kind_of_order_is_decided_in_this_method": false}, "notes_on_the_results": {"notes": ["The plasma frequency is 4.09 eV along a, 0.25 along b and 0.16 along c, with a root mean square of 2.37.", "The resistivity times λ is 16.7 × 10⁻¹⁶ Ω m² along a, 4600 along b and 11000 along c, with a harmonic mean of 49.7. A product of over 999 isn't given as a value, since it is only rough, and the k-mesh's noise can make it far too low.", "A plasma frequency under 0.2 eV may be mostly the k-mesh's noise.", "Its free electrons move almost only along one direction. Such a metal often opens a gap by a Peierls distortion, which needs a larger cell or less symmetry than the relaxation allows.", "The remaining notes are on the crystal's structure and ground state.", "The crystal's relaxation began in space group I4/mmm with 7 atoms in the primitive cell, and didn't keep that symmetry.", "The magnetic order is undecided, since the states that were compared may fill their orbitals differently.", "Against the structure on which the magnetic orders were first compared, the lowest one's relaxation strains the crystal by up to 1.8%.", "The crystal comes out as a metal with its U, which suits insulators: a U favours moments, and an order of charges or orbitals that would open a gap can be missed."]}, "run_times": {"this_property": ["r²SCAN+U single point with band energies, 5 runs (14 atoms, 480 k-points, spin-polarised): from 28 s (bands at 121 k-points) to 2.1 min (bands at 774 k-points) on 16 vCPUs (AMD EPYC), summing to 5.2 min.", "BoltzTraP2, band interpolation and Boltzmann transport, 3 runs (14 atoms, 6 bands): from 4 s (121 irreducible k-points) to 6 s (774 irreducible k-points) on 4 vCPUs (AMD EPYC), summing to 14 s.", "Together these used 85 vCPU-minutes."]}}